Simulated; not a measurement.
{"title": "Selective deposition: a molecule's loss from a full layer of SiMe₂(nOct)(NMe₂) [(dimethylamino)dimethyl(octyl)silane] on amorphous SiO₂ with 4.1 OH per nm², by heat", "notation": "A star marks what is bound to the surface. Where an atom or a bond is called the face's, it may be the layer's.", "scope": "Only a few sorts of loss were searched, and “the by-product” is whatever leaves the layer. The molecule's going back as it came isn't among them. A step that takes a proton of the face's was tried only for a molecule with one nearby. No other isomer of what leaves was searched.", "series": [{"series": "Selective deposition: a molecule's loss from a layer of SiMe₂(nOct)(NMe₂) [(dimethylamino)dimethyl(octyl)silane] on each surface, by heat", "what_changes": "the surface"}, {"series": "Selective deposition: a molecule's loss from a layer of each inhibitor on amorphous SiO₂ with 4.1 OH per nm², by heat", "what_changes": "the inhibitor"}], "method": {"slab": "The slab was cut from a glass that the learned potential PET-MAD-S 1.6 quenched from the melt, and that r²SCAN+rVV10 relaxed to zero stress. Its lower part is held, and the cut bonds there are capped with H or OH. That potential chose which silanols to condense, and annealed the top, and r²SCAN+rVV10 then chose among several forms. It carries a layer of SiC₁₀H₂₃ from SiMe₂(nOct)(NMe₂), held by Si–O bonds, in place of some of the face's H (SiMe₂(nOct)(NMe₂) + H* → SiC₁₀H₂₃* + C₂H₇N), with 4 in the cell, or 2.8 per nm². Learned potentials proposed that packing, and it's full by our own criterion. For each sort of loss up to three molecules were tried, from the half that the potential finds better held (or the nearest pairs, for a disulfide), and the easiest is given. A weaker one may go sooner, and the last ones later. For this record DFT relaxed all but the 34 held atoms of the slab's 233 (Si₃₃C₄₀H₁₀₀O₆₀), in a periodic cell of 12.05 by 12.04 Å at 91° (1.45 nm²) that is 35 Å high.", "dft": "Plane-wave PAW DFT, with a cutoff of 540 eV (around which the plane waves fade out), the Γ point alone, Gaussian smearing of 0.01 eV and a dipole correction. Each gas is one molecule in a box, at the same cutoff. Structures were converged on r²SCAN+rVV10's own forces, to 0.03 eV/Å unless a doubt says otherwise, by our optimiser, in which a learned potential only chooses the next point. Each energy is then a single point with a search for lower electronic states, magnetic ones included. The values in HSE06-D3(BJ), optB88-vdW, rev-vdW-DF2 and ωB97M-V are such single points on r²SCAN+rVV10's structures, and not those methods' own minima or saddles.", "search_for_reactions": "The sorts of reaction were chosen by rule, from the molecule's groups and the face's sites. Each was searched with the potential PET-MAD (PET-MAD-S 1.6, learned from r²SCAN without spin), with D3(BJ) added, from many conformers at a few sites of each kind, by climbing from half-made bonds and by driving them. DFT followed the likeliest paths of the likeliest sorts, going by their tops and by how firmly their products are held. A product is its own path's, where one was joined, and a lower one may lie at another site. A saddle has a negative curvature in DFT, and was followed down on both sides. No barrier was searched for between the layer and a path's own start. A lower path, or another reaction altogether, may exist.", "warnings": "The optimiser's points go through the program's interface for dynamics, which can warn of a trajectory's energy whenever the search jumps to an unrelated structure. A real change of electronic state at a given structure shows against its single point, and is then listed as a doubt.", "states": "All of these are r²SCAN+rVV10's, unless a key names another method. An atom's number is its place in the cell, and a bonded neighbour is any atom within about 1.3 times the sum of the covalent radii, which at a saddle can be a mere contact. An imaginary wavenumber is from DFT's curvature along a direction that the optimiser's model gave, so its size is a lower limit. A slab's gap and edges are those of the whole thin slab at its k-points, surface states and underside included, so they aren't the material's own. The dipole is the whole cell's, and is positive where its positive end is on top. Lists of vibrations hold the other atoms still, and so can give a smaller imaginary one. Positions are those of the molecule and the atoms that hold it, with the vacuum along +z."}, "known_errors": ["This method's transition states missed our check against measurements: r²SCAN+rVV10 put 18 of 19, mostly of small molecules on silicon and metals, lower against the gas than experiments do, and was off by 0.38 eV on average (76% of their mean size, or 3.7 decades in a rate at 250 °C), and rev-vdW-DF2 by 0.30 eV (59%). A second check judged r²SCAN+rVV10's mean errors by pass marks that we fixed beforehand. Its measurements are mostly of small molecules, and its desorptions mostly of weakly bound ones, near 200 K. The 55 free-energy barriers to desorption from metals were 22% off, mostly too high, which passes, but is no better than guessing one value for all (rev-vdW-DF2 was 30% off, mostly too low, and misses). Without Au and Ag r²SCAN+rVV10's error is 32%, which would miss. The 31 on bare oxides and graphite were 18% off, which passes (rev-vdW-DF2 was 29% off, and misses). The 20 prefactors of desorption were 1.5 decades off, mostly too high, which only just passes, but is no better than guessing one value for all. The 16 free-energy barriers to a first reaction on metals were 26% off, mostly too low, which misses (rev-vdW-DF2 was 26% off, mostly too low, and misses). The 14 free-energy barriers to a layer's decomposition on metals were 51% off, mostly too high, which misses, and is no better than guessing one value for all (rev-vdW-DF2 was 50% off, and misses). The worst was four times too high, in a perfect layer that left its fragments no free site, and 3 more layers gave no value. The 10 chances that a precursor reacts at a collision were 4.2 decades off, too high in 8, which misses, and is no better than guessing one value for all (rev-vdW-DF2 was 4.0 decades off, too high in 8, and misses). About half of those references are our estimates from the dose that saturates a face, whereas the calculation is for its best site. The 12 chances that H₂ or CH₄ reacts at a collision with a metal were 1.6 decades off, too high in 12, which passes (rev-vdW-DF2 was 1.0 decades off, too high in 10, and passes). The 43 full layers' densities were 27% off, which misses. On metals the outcome was right for 42 of 43 molecules that react on heating, and 18 of 27 that leave whole, which misses. Another 5 of its slowest cases hadn't ended. No rate was checked for a precursor of Mo, Ru or Hf, on a native oxide, or for any precursor on a layer.", "Outside the rates, energies are electronic ones, extrapolated to no smearing, with no zero-point, thermal or entropy terms and no spin–orbit coupling. They hold for this slab and coverage, and the slab's size wasn't varied for this case.", "The layer is one small, perfect patch, and its neighbours' rearranging adds noise to every energy. A molecule beside a gap, a step or an earlier loss may go much sooner. One that has made further bonds to the face or to its neighbours, which this layer leaves out, may go much later.", "These are calculated steps on ideal slabs, and no forecast of whether or where a film grows, even where the methods agree. A rule that we built on such steps called 22 of 50 published cases of selective deposition rightly (44%), where always saying “no selectivity” gets 25.", "The SiO₂ slab isn't in its lowest form. The values here count from the slab as it was prepared, unless they say otherwise."], "doubts": ["This is one patch of 1.5 nm² of one glass, whose sites differ from each other and from other patches'. It has strained small rings, and hollows about 5 Å deep.", "Some of these results are doubtful; see the notes after them."], "reactions": [{"sort": "leaving with a proton of the face's", "equation": "C₁₀H₂₃OSi* + H* → C₁₀H₂₄OSi", "outcome": "DFT joined no sound path from the reactants to the product. A further search near the proposed top found a saddle.", "doubts": ["Some of these results are doubtful; see the notes after them."], "values": [{"quantity": "energy of the highest saddle, from the surface before it", "eV": {"r²SCAN+rVV10": 2.11, "HSE06-D3(BJ)": 2.16, "optB88-vdW": 2.07, "rev-vdW-DF2": 2.0, "ωB97M-V": 2.12}, "agreement": "The slab's 5 methods with dispersion agree on the sign, and span 0.16 eV, or 8% of r²SCAN+rVV10's value."}, {"quantity": "reaction energy with the by-product in the gas, from the surface before it", "eV": {"r²SCAN+rVV10": 3.26, "HSE06-D3(BJ)": 3.35, "optB88-vdW": 3.68, "rev-vdW-DF2": 3.15, "ωB97M-V": 3.38}, "agreement": "The slab's 5 methods with dispersion agree on the sign, and span 0.53 eV, or 16% of r²SCAN+rVV10's value."}], "states": [{"state": "the saddle", "lengths_Å": {"H95–O97": 1.04, "O94–Si79": 1.96, "O94–H95": 1.47, "O97–Si79": 1.79}, "imaginary_wavenumber_per_cm": 214, "bonded_neighbours_Å": {"Si79": "O68 1.65, O70 1.65, O80 1.70, O97 1.79, O94 1.96, Si72 2.50", "O94": "Si72 1.62, Si79 1.96", "H95": "O97 1.04", "O97": "H95 1.04, Si166 1.72, Si79 1.79"}, "bader_charges_e": {"Si79": 3.32, "O94": -1.6, "H95": 0.67, "O97": -1.57}, "gap_eV": {"r²SCAN+rVV10": 5.37, "HSE06-D3(BJ)": 6.28}, "dipole_e_Å": 0.33}, {"state": "the surface after the step", "is": "a minimum", "lengths_Å": {"O94–Si79": 1.65}, "bonded_neighbours_Å": {"Si79": "O68 1.63, O80 1.64, O94 1.65, O70 1.65, Si72 2.33", "O94": "Si79 1.65, Si72 1.67"}, "bader_charges_e": {"Si79": 3.31, "O94": -1.66}, "gap_eV": {"r²SCAN+rVV10": 5.23, "HSE06-D3(BJ)": 6.13}, "band_edges_from_the_vacuum_eV": {"r²SCAN+rVV10": {"highest_filled": -6.57, "lowest_empty": -1.34}, "HSE06-D3(BJ)": {"highest_filled": -7.19, "lowest_empty": -1.06}}, "dipole_e_Å": -0.02, "other_bonds_since_the_reactants": "Si72–Si79 formed"}], "vibrations_at_its_top": {"method": "r²SCAN+rVV10, harmonic, with imaginary wavenumbers written as negative", "moving_atoms": "C10H24O3Si3", "zero_point_energy_less_the_reactants_eV": -0.04, "wavenumbers_per_cm": [3128, 3103, 3098, 3092, 3086, 3085, 3060, 3048, 3039, 3028, 3015, 3015, 3014, 3013, 3009, 3006, 3001, 2999, 2993, 2989, 2980, 2971, 2966, 2579, 1502, 1495, 1493, 1487, 1478, 1470, 1467, 1465, 1448, 1448, 1434, 1433, 1429, 1400, 1387, 1385, 1379, 1351, 1340, 1334, 1323, 1314, 1290, 1281, 1276, 1273, 1241, 1234, 1202, 1181, 1141, 1128, 1078, 1074, 1061, 1054, 1039, 1020, 996, 986, 973, 928, 914, 901, 889, 864, 847, 830, 824, 802, 773, 769, 761, 746, 734, 731, 714, 693, 669, 662, 635, 617, 514, 488, 478, 459, 387, 359, 352, 310, 307, 284, 255, 251, 243, 240, 227, 224, 206, 196, 187, 177, 167, 150, 138, 116, 110, 98, 91, 78, 72, 65, 61, 45, 41, -197]}, "positions_Å": {"the saddle": "O68 11.74 6.00 13.39; O70 9.71 7.43 14.59; Si72 8.60 6.20 14.49; Si79 11.05 6.51 14.81; O80 12.14 7.68 15.37; O94 9.71 5.08 14.85; H95 10.60 4.90 16.00; O97 11.43 5.49 16.23; Si166 12.75 4.76 17.07; C167 13.73 3.79 15.84; H168 14.47 3.18 16.35; H169 14.27 4.41 15.12; H170 13.07 3.11 15.28; C171 11.87 3.59 18.21; H172 11.23 2.92 17.64; H173 12.60 2.97 18.74; H174 11.26 4.11 18.96; C175 19.47 4.87 24.76; C176 18.94 5.76 23.64; C177 17.77 5.14 22.91; C178 17.22 6.01 21.78; C179 16.08 5.33 21.03; C180 15.50 6.13 19.88; C181 14.43 5.33 19.15; C182 13.70 6.05 18.01; H183 18.70 4.70 25.52; H184 20.33 5.32 25.26; H185 19.77 3.90 24.37; H186 18.64 6.73 24.05; H187 19.75 5.97 22.93; H188 18.07 4.17 22.49; H189 16.96 4.93 23.62; H190 16.88 6.97 22.18; H191 18.03 6.24 21.08; H192 15.28 5.08 21.74; H193 16.44 4.36 20.64; H194 15.07 7.07 20.25; H195 16.29 6.42 19.17; H196 13.69 4.99 19.89; H197 14.90 4.41 18.78; H198 13.03 6.82 18.40; H199 14.41 6.56 17.35", "the surface after the step": "O68 11.60 6.34 13.08; O70 9.57 7.87 14.28; Si72 8.61 6.53 14.62; Si79 10.91 6.91 14.45; O80 12.06 7.72 15.29; O94 9.98 5.68 15.05"}, "notes_on_the_results": {"doubts": ["Its saddle is that of one stage of the reaction, and wasn't joined to the reactants and the product, so a higher one may lie on the way."]}}], "rates": {"about": "Rates are by transition-state theory, from each named method's energies on r²SCAN+rVV10's structures, with a value for each temperature. The spread is the range of the methods' logarithms. rev-vdW-DF2 and optB88-vdW are close kin, so their agreement shows little. Gases are ideal, with their translation, rigid rotation, symmetry number and spin. Calculated vibrations are r²SCAN+rVV10's harmonic ones, of the whole molecule and of the surface's light atoms that it engages. A small imaginary one counts as real, and any under 50 cm⁻¹ is raised to that. Every site is taken to cover 0.2 nm², to match the calculated one, to ignore its neighbours and to trap each molecule that strikes it while it's empty. Desorption follows from that by detailed balance. “At once” marks a constant over kT/h, about 10¹³ s⁻¹, where this theory fails and no spread is given. A reaction's rate is how fast an unreacted site is converted for good, if that were its only reaction. A layer's group that leaves as a molecule counts as lost only once it's in the gas. Tunnelling, other conformers and a weakly bound molecule's free gliding are left out, so the spread isn't the whole error. These are single steps on an ideal face, and not rates of growth.", "celsius": [150, 250, 350, 450], "reactions": [{"equation": "C₁₀H₂₃OSi* + H* → C₁₀H₂₄OSi", "vibrations": "calculated", "over_its_transition_state": {"log10_prefactor_per_second_at_250_C": 12.0, "arrhenius_activation_energy_eV_at_250_C": {"r²SCAN+rVV10": 2.05, "rev-vdW-DF2": 1.95, "optB88-vdW": 2.02, "HSE06-D3(BJ)": 2.11, "ωB97M-V": 2.06}, "log10_rate_constant_per_second": {"r²SCAN+rVV10": [-12.5, -7.8, -4.6, -2.3], "rev-vdW-DF2": [-11.2, -6.8, -3.8, -1.6], "optB88-vdW": [-12.0, -7.4, -4.3, -2.1], "HSE06-D3(BJ)": [-13.1, -8.3, -5.0, -2.7], "ωB97M-V": [-12.6, -7.9, -4.7, -2.4], "spread": [1.9, 1.5, 1.2, 1.1]}}, "log10_rate_per_site_per_second": {"r²SCAN+rVV10": [-17.4, -10.2, -5.4, -2.4], "rev-vdW-DF2": [-16.1, -9.2, -4.6, -1.7], "optB88-vdW": [-22.4, -14.2, -8.7, -4.7], "HSE06-D3(BJ)": [-18.4, -11.0, -6.1, -2.9], "ωB97M-V": [-18.9, -11.4, -6.3, -2.9], "spread": [6.3, 5.0, 4.1, 3.0]}}]}, "notes_on_the_results": {"doubts": ["The step C₁₀H₂₃OSi* + H* → C₁₀H₂₄OSi uses up a cell's 2 remaining acidic H, so by itself it can take at most 2 of its 4 molecules, and only thins the layer.", "The layer is crowded, in that its weakest molecule gains 0.5 eV less than a lone one in r²SCAN+rVV10. Any one molecule's loss can relieve that, so a fast loss may only thin the layer."]}, "run_times": ["r²SCAN+rVV10 relaxation, with the learned potential PET-MAD choosing the steps, 2 runs (197 to 233 atoms): 53 to 72 s each on 16 vCPUs (AMD EPYC).", "r²SCAN+rVV10 single point, with a search for lower electronic states, 3 runs (197 to 233 atoms): 62 to 223 s each on 16 vCPUs (AMD EPYC, Intel Xeon).", "search for the step's paths with the learned potential PET-MAD and D3(BJ) (233 atoms): 9,511 s on 32 vCPUs (AMD EPYC).", "r²SCAN+rVV10 search for saddles and their ends in the DFT code, with the learned potential PET-MAD choosing the steps (233 atoms): 19,521 s on 16 vCPUs (Intel Xeon).", "search for the lowest product with the learned potential PET-MAD and D3(BJ) (233 atoms): 856 s on 32 vCPUs (AMD EPYC).", "r²SCAN+rVV10 relaxation of a molecule in the DFT code, with the learned potential PET-MAD choosing the steps (36 atoms): 99 s on 16 vCPUs (Intel Xeon).", "r²SCAN+rVV10 single point of a molecule in the DFT code, with a search for lower electronic states (36 atoms): 29 s on 16 vCPUs (AMD EPYC).", "r²SCAN+rVV10 search near a path's top in the DFT code, with the learned potential PET-MAD choosing the steps (233 atoms): 449 s on 16 vCPUs (AMD EPYC).", "rev-vdW-DF2 single point, with a search for lower electronic states, 3 runs (197 to 233 atoms): 70 to 110 s each on 16 vCPUs (AMD EPYC, Intel Xeon).", "optB88-vdW single point, with a search for lower electronic states, 3 runs (197 to 233 atoms): 44 to 226 s each on 16 vCPUs (AMD EPYC, Intel Xeon).", "HSE06-D3(BJ) single point, with a search for lower electronic states, 3 runs (197 to 233 atoms): 273 to 659 s each on 16 vCPUs (AMD EPYC, Intel Xeon).", "ωB97M-V single point, with a search for lower electronic states, 3 runs (197 to 233 atoms): 736 to 1,204 s each on 16 vCPUs (AMD EPYC).", "rev-vdW-DF2 single point of a molecule in the DFT code, with a search for lower electronic states (36 atoms): 50 s on 16 vCPUs (Intel Xeon).", "optB88-vdW single point of a molecule in the DFT code, with a search for lower electronic states (36 atoms): 31 s on 16 vCPUs (AMD EPYC).", "HSE06-D3(BJ) single point of a molecule in the DFT code, with a search for lower electronic states (36 atoms): 90 s on 16 vCPUs (AMD EPYC).", "ωB97M-V single point of a molecule in the DFT code, with a search for lower electronic states (36 atoms): 122 s on 16 vCPUs (AMD EPYC).", "r²SCAN+rVV10 force constants by finite differences in the DFT code, 11 runs (36 to 233 atoms): 231 to 3,934 s each on 16 vCPUs (AMD EPYC, Intel Xeon)."]}